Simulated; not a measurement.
{"fragment": "Ti(CH3NCH2)(N(CH3)2)", "formula": "TiC4H11N2", "face": "TiSi(210)", "about": "Part of a network of reactions for the thermal atomic layer deposition of TiSi on itself. The slab was cut from the crystal at rev-vdW-DF2's lattice (a = 6.520, b = 3.632, c = 4.994 Å), and is 8.2 Å thick, with its lowest 56% of atoms held and Si outermost. In rev-vdW-DF2 it had the lowest surface energy of 38 endings of 9 low-index faces that aren't polar, each in its smallest cell, at chemical potentials midway between those of the film's equilibria with its two neighbouring solids. In rev-vdW-DF2's tests of this slab with Cl, CO and an adatom, a finer k-mesh than the energies' moved an energy of adsorption by up to 0.005 eV (0.3%), a wider cell (where the site was the same) by 0.006 eV (0.4%), and more held layers by 0.03 eV (1.6%), where the percentages are of those energies' mean size.", "method": "Plane-wave PAW DFT. rev-vdW-DF2 made the structures and vibrations, from starts that learned potentials proposed, and r²SCAN+rVV10, optB88-vdW and RPBE are single points on those structures. optB88-vdW is close kin to rev-vdW-DF2, so their agreement shows little, and RPBE has no dispersion, so it binds large fragments too weakly. A star marks what is adsorbed. Each fragment is alone in its cell on a clean face, where a film that grows is crowded and rough. Energies are electronic, with no zero-point energy unless they say so. The slab is Ti32Si32, with its lowest 36 atoms held, in a cell of 0.97 nm² by 27.5 Å, with a dipole correction. Its k-mesh is 2×2 shifted for structures and 3×3 shifted for energies, which are extrapolated from a Gaussian smearing of 0.2 eV. Each energy had a search for lower electronic states. rev-vdW-DF2's also tested for a magnet, and the other methods have spin only where it found one. Free molecules and solids were relaxed in rev-vdW-DF2 too, in cells and meshes of their own, and each method has one cutoff for them and the slab. Atoms count as bonded within 1.22 times the sum of their covalent radii plus 0.1 Å, and hollows of different stacking aren't told apart. Wavenumbers are with the slab held still, so by the reduced mass the stretch of a bond to one of its atoms is too low, by up to about half where that atom is much the lighter.", "search": "The learned potential PET-MAD relaxed 112 starts, which were made by docking it at random sites. It then tried 96 changes to the lowest. Another learned potential relaxed 144 more starts. DFT relaxed 5 of the proposed structures.", "known_errors": ["Against 9 binding energies of H, O and small molecules on Ru, Rh and Ir, derived from measurements, the mean absolute error was 0.33 eV (29% of the mean size) in rev-vdW-DF2, 0.49 (43%) in r²SCAN+rVV10, 0.33 (29%) in optB88-vdW and 0.29 (25%) in RPBE. In rev-vdW-DF2, all of them were too strong. RPBE's error is mostly that of NH₃ and two alkanes, which it binds too weakly or not at all. In rev-vdW-DF2, 7 differences between them of over 0.2 eV (0.61 on average) were 25% off, and 100% had the right sign. So rev-vdW-DF2 missed our pass mark (0.2 eV and 25%, with differences under 50% off and 85% right in sign). Trends between faces are barely tested. No measured case had a halogen, a precursor or a large ligand, or was on Mo or a compound.", "In all 26 whole reactions that were checked against tabulated enthalpies (of metal halides, carbonyls and RuO₄), all four methods put the way from the gaseous precursor to the film too far uphill, by a mean 1.6 to 1.9 eV a molecule (47% to 57% of the mean size). Their spread doesn't show this error, and how it's shared among the steps is unknown.", "A random 75 early fragments were searched again, about three times as hard and from another seed. In rev-vdW-DF2 that found a state over 0.1 eV lower (3% of a mean formation energy) in 6 of them, by at most 0.8 eV. The larger ones among them had had about 50 to 65 starts on PET-MAD, where later ones have 112."], "formation_energy_eV": {"reaction": "Ti(solid) + 4 CH4(g) + 2 NH3(g) → Ti(CH3NCH2)(N(CH3)2)* + 5.5 H2(g)", "rev-vdW-DF2": 1.66, "r²SCAN+rVV10": 2.03, "optB88-vdW": 1.48, "RPBE": 3.89, "range": "2.41 eV, 106% of their mean size (0.55 eV without RPBE)", "signs": "agree"}, "in_rev-vdW-DF2": {"bonded": "Ti to 2 Si and 2 Ti; N to 1 Ti (×2)", "bonds_to_the_slab_Å": {"Ti1–Si(s)": [2.45, 2.61], "Ti1–Ti(s)": [2.98, 3.03], "N5–Ti(s)": [2.12], "N14–Ti(s)": [2.23]}, "own_bonds_Å": {"Ti1–C2": 2.09, "Ti1–N5": 2.1, "C2–N5": 1.44, "N5–C6": 1.47, "Ti1–C10": 2.5, "Ti1–N14": 2.04, "C10–N14": 1.46, "N14–C15": 1.47}, "bader_charge_e": -0.06, "bader_charges_e": {"Ti1": 1.46, "C2": -0.05, "N5": -1.19, "C6": 0.31, "C10": 0.25, "N14": -1.17, "C15": 0.31}, "work_function_eV": {"clean": 4.59, "with_it": 3.5}, "d_band_centre_of_the_bonded_atoms_when_clean_eV": 0.99, "largest_move_of_a_slab_atom_Å": 0.32, "wavenumbers_cm-1": "64 75 93 106 134 169 188 191 195 212 227 240 278 292 300 364 390 444 484 501 542 834 875 943 1036 1042 1048 1084 1105 1117 1131 1165 1194 1362 1375 1385 1402 1405 1422 1425 1437 1442 1475 2707 2868 2871 2876 2891 2917 2923 2934 2982 2986 2999", "poses_and_their_eV_above_it_on_the_structures_mesh": [["Ti to 2 Si and 2 Ti; N to 1 Ti (×2)", 0.0], ["Ti to 2 Si and 3 Ti; C to 1 Ti; N to 1 Ti", 0.09], ["Ti to 2 Si and 2 Ti; C to 1 Ti; N to 1 Ti", 0.17], ["Ti to 2 Si and 3 Ti; C to 1 Ti; N to 1 Ti (×2)", 0.19]], "structure_Å": "Ti1 0.00 0.00 1.50; C2 -0.14 -1.85 2.46; H3 -0.70 -2.72 2.10; H4 -0.20 -1.73 3.56; N5 1.19 -1.67 1.94; C6 2.25 -1.67 2.96; H7 2.52 -2.71 3.22; H8 3.15 -1.17 2.58; H9 1.91 -1.17 3.88; C10 1.06 1.90 2.72; H11 1.74 1.13 2.26; H12 1.66 2.82 2.65; H13 0.91 1.64 3.79; N14 -0.20 1.97 1.99; C15 -1.24 2.64 2.78; H16 -2.20 2.61 2.24; H17 -0.98 3.70 2.95; H18 -1.38 2.16 3.77; Si(s) 0.17 -0.08 -0.95; Ti(s) 1.72 -1.91 -0.11; Ti(s) -0.40 2.43 -0.18; Si(s) -2.08 0.36 -0.03"}, "run_times": ["a search for a fragment's poses with the learned potential PET-MAD (82 atoms): 733 s on 16 vCPUs (AMD EPYC).", "relaxations with a learned potential, and not DFT (82 atoms): 21 s on one shared H100.", "rev-vdW-DF2 relaxation of a slab, 6 runs (64 to 82 atoms): 52 to 449 s each on 16 vCPUs (AMD EPYC, Intel Xeon).", "rev-vdW-DF2 single point on a slab, with a search for lower electronic states, 4 runs (64 to 82 atoms): 33 to 312 s each on 16 vCPUs (AMD EPYC, Intel Xeon).", "r²SCAN+rVV10 single point on a slab, with a search for lower electronic states, 2 runs (64 to 82 atoms): 89 to 108 s each on 16 vCPUs (AMD EPYC).", "optB88-vdW single point on a slab, with a search for lower electronic states, 2 runs (64 to 82 atoms): 43 to 59 s each on 16 vCPUs (Intel Xeon).", "RPBE single point on a slab, with a search for lower electronic states, 2 runs (64 to 82 atoms): 25 to 33 s each on 16 vCPUs (AMD EPYC).", "rev-vdW-DF2 force constants of an adsorbate by finite differences in the DFT code, 3 runs (82 atoms): 382 to 579 s each on 16 vCPUs (AMD EPYC, Intel Xeon)."]}